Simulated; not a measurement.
{"formula": "Ba2BN2Br", "space_group": "R-3m", "property": "relaxed structure and formation energy", "method": {"name": "r²SCAN+rVV10", "program": "dft"}, "notes": ["A learned potential took the relaxation's first steps, and DFT finished it. No distortion of lower symmetry was looked for, except any that an order of spins or orbitals brings, so the crystal may be unstable against one.", "The hull is built from a list of measured and predicted phases of these elements, in the same method. Most of those were relaxed by a learned potential and then loosely by DFT, which in a few left the potential's cell as it was.", "Our list of phases has no other structure of this formula, so none was compared.", "The gap in r²SCAN+rVV10 is typically 20 to 30% too narrow, by our tests."], "structure": {"cell": {"a": 4.372, "c": 27.261}, "sites": [["Ba", "6c", 0, 0, 0.2529], ["B", "3a", 0, 0, 0], ["N", "6c", 0, 0, 0.0492], ["Br", "3b", 0, 0, 0.5]], "relaxed_in": "r²SCAN+rVV10", "before_relaxation": {"source": "a calculated one, made by putting other elements into a structure from the Materials Project or the Crystallography Open Database and relaxing it with the learned potential PET-OMat", "space_group": "R-3m", "cell": {"a": 4.41, "c": 28.184}, "sites": [["Ba", "6c", 0, 0, 0.2532], ["B", "3a", 0, 0, 0], ["N", "6c", 0, 0, 0.0479], ["Br", "3b", 0, 0, 0.5]]}}, "values": {"formation_energy_eV_per_atom": -1.615, "energy_above_hull_meV_per_atom": 0, "cohesive_energy_eV_per_atom": 5.25, "band_gap_eV": 2.57, "gap_is_direct": false, "least_direct_gap_eV": 3.26, "density_g_per_cm3": 4.34, "volume_Å3_per_atom": 25.07, "magnetic_order": "none", "dimensions_of_bonding": 3, "is_polar": false, "nearest_neighbours_Å": {"B–N": 1.34, "Ba–N": 2.66, "Ba–Br": 3.45}, "neighbours": {"Ba": "3 N at 2.66 Å, 3 B at 3.34 Å and 3 Br at 3.45 Å", "B": "2 N at 1.34 Å (180° apart)", "N": "1 B at 1.34 Å and 3 Ba at 2.66 Å", "Br": "6 Ba at 3.45 Å"}, "lowest_mixture_of_other_formulas": [{"formula": "Ba3B2N4", "space_group": "P2_12_12_1", "share_of_atoms": 0.75, "formation_energy_eV_per_atom": -1.269, "structure_is_from": "the Materials Project"}, {"formula": "BaBr2", "space_group": "Pnma", "share_of_atoms": 0.25, "formation_energy_eV_per_atom": -2.556, "structure_is_from": "the Materials Project"}], "energy_above_that_mixture_meV_per_atom": -25}, "notes_on_the_results": {"notes": ["Through its 3 N and 3 Br, Ba shares edges with 9 Ba, and corners with 3 Ba (Ba–Br–Ba 180°). That count leaves out B.", "The formation energy is relative to bcc Ba, α-rhombohedral B, N₂ molecules and solid Br₂.", "The relaxed crystal is itself among the listed phases, one from OQMD.", "No moments survive from a start with parallel spins.", "The band gap is indirect, from the zone-boundary point k = (0.5, 0, 0.5) to Γ. The least direct gap lies at Γ. Here k is in the reciprocal axes of the conventional cell."], "on_the_method": {"known_error": "On compounds with a large volume per atom in our tests, it missed measured formation enthalpies by 0.06 eV per atom and volumes by 1.7% on average. Its competing phases and elements may have used any of our builds. Put on one zero, their energies agreed within 0.13 meV per atom in nine of ten, but about one magnetic run in fifty ended in another state."}}, "run_times": {"relaxation_and_ground_state": ["r²SCAN+rVV10 single point, 2 runs (6 atoms): 6 s (64 k-points, spin-polarised) and 9 s (338 k-points) on 4 vCPUs.", "r²SCAN+rVV10 relaxation (6 atoms, 64 k-points, 5 steps): 7 s on 4 vCPUs (AMD EPYC).", "r²SCAN+rVV10 single point with band energies, 2 runs (6 atoms, 64 k-points): 6 s (bands at 19 k-points) and 9 s (bands at 60 k-points) on 4 vCPUs (Intel Xeon).", "Together these used 2.5 vCPU-minutes."]}}